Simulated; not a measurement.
{"formula": "TaS2Br", "space_group": "Cmcm", "property": "spin–orbit splittings at the band edges", "method": {"name": "r²SCAN with spin–orbit coupling", "program": "dft", "known_error": "In our tests on 11 semiconductors with no atom heavier than tellurium, r²SCAN's split-off energies were typically 5% under the measured ones (in Carrier and Wei, arXiv:cond-mat/0403409), while its gaps are usually too narrow, and its spin splittings have had only one test against measurement (Sakano et al., arXiv:1205.3005)."}, "notes": ["The bands, and so the gap, were made self-consistent with spin–orbit coupling, with no atom moved.", "The crystal has an inversion, which with time reversal keeps every level twofold, so no band's spins are split."], "caution": "The crystal's structure or ground state is in some doubt; see the notes after the results.", "structure": {"cell": {"a": 3.415, "b": 12.758, "c": 7.625}, "sites": [["Ta", "4c", 0, 0.2391, 0.25], ["S", "8f", 0, 0.1659, 0.5715], ["Br", "4c", 0, 0.5759, 0.25]], "relaxed_in": "r²SCAN+rVV10", "starting_structure": "a calculated one from the Alexandria database"}, "values": {"r²SCAN_gap_without_the_coupling_eV": 0.64, "r²SCAN_gap_with_the_coupling_eV": 0.64, "valence_top_at": "Γ", "conduction_bottom_at": "Γ", "valence_spin_splitting_meV": 0, "valence_spin_splitting_coefficient_α_eV_Å": 0, "conduction_spin_splitting_meV": 0, "conduction_spin_splitting_coefficient_α_eV_Å": 0}, "ground_state": {"method": "r²SCAN+rVV10", "program": "dft", "energy_above_hull_meV_per_atom": 20, "magnetic_order": "none"}, "notes_on_the_results": {"notes": ["Without the coupling, neither edge is a threefold level that lies clear of the other bands, so no split-off energy is given.", "The remaining notes are on the crystal's structure and ground state.", "At its size, the gap in r²SCAN+rVV10 is typically 20 to 40% too narrow, by our tests, and can be under half the real one."]}, "run_times": {"this_property": ["r²SCAN single point, 2 runs (8 atoms): 8 s (81 k-points) and 15 s (270 k-points) on 4 vCPUs (Intel Xeon).", "r²SCAN single point with band energies (8 atoms, 144 k-points, bands at 190 k-points): 10 s on 16 vCPUs (Intel Xeon).", "r²SCAN single point with band energies (8 atoms, 144 k-points, bands at 19 k-points): 10 s on 4 vCPUs (Intel Xeon).", "r²SCAN+SOC single point with band energies (8 atoms, 120 k-points, with a search for the band edges over many further k-points): 10 s on 16 vCPUs (Intel Xeon).", "Together these used 7.5 vCPU-minutes."]}}